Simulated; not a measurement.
{"formula": "CaCoAs2", "space_group": "P4/nmm", "property": "magnetocrystalline anisotropy and orbital moments", "method": {"name": "r²SCAN with spin–orbit coupling, in the projected form, by second variation, summed by tetrahedra", "program": "dft", "known_error": "On 20 ferromagnetic metals in our tests, given their measured structures and orders, it had the measured easy direction for 16 and the anisotropy constant within a factor of two for 10, but another order can reverse its sign. r²SCAN has no unique form for spins that can tilt. On 60 random magnets with small cells, in the DFT code but with smearing, older PAW data and coarser k-meshes, the spin–orbit part in its multicollinear form, which we trust less, differed from the projected form's by a median of 21%, and had the other sign for 6. In the projected form, second variation came within 10% of self-consistent runs for 56 of the 58 of those that had both."}, "notes": ["In the calculated order, spins are opposed in half of the Co–Co pairs at 2.76 Å and in all at 3.91 Å. The real crystal's pattern can be another.", "The anisotropy is for 0 K, and includes the dipolar energy. We haven't tested the orbital moments against measurements.", "The remaining notes are on the crystal's structure and ground state.", "r²SCAN puts the magnetic metals Cr, Fe and Co too low in energy beside many of their compounds, so one that has been made can seem unstable, most of all where that element is among its competing phases.", "r²SCAN can give a metal moments that are too large, or that the real one lacks, and can choose the wrong order."], "caution": "The crystal's structure or ground state is in some doubt; see the notes after the results.", "values": {"anisotropy_constant_MJ_per_m3": 0.56, "anisotropy_energy_meV_per_magnetic_atom": 0.27, "easy_axis": "[1 −1 0]", "direction_is_clear_of_the_k_point_error": true, "orbital_moments_μB": {"spins along [1 −1 0]": {"Co": 0.065}, "spins along c": {"Co": 0.046}}}, "structure": {"origin_choice": 2, "cell": {"a": 3.905, "c": 9.971}, "sites": [["Ca", "2c", 0.25, 0.25, 0.2655], ["Co", "2a", 0.75, 0.25, 0], ["As", "2b", 0.75, 0.25, 0.5], ["As", "2c", 0.25, 0.25, 0.8736]], "relaxed_in": "r²SCAN", "starting_structure": "a calculated one from the Alexandria database"}, "ground_state": {"method": "r²SCAN", "program": "dft", "energy_above_hull_meV_per_atom": 58, "magnetic_order": "antiferromagnetic"}, "notes_on_the_results": {"notes": ["Spin–orbit coupling is added to the collinear state by second variation. In r²SCAN the spin moments within atomic spheres are Co ±1.04 μB.", "The easiest direction is [1 −1 0]. Spins along c cost 0.267 meV per magnetic atom more, and along [110], the hardest, 0.270. The barrier between the first two is K = 0.56 MJ/m³, to within about 0.01 from the k-points and how they are summed. The order has less symmetry than the crystal, and these directions are for one of its domains.", "In meV per magnetic atom, the energy along c less that along [1 −1 0] is made of +0.264 from spin–orbit coupling in second variation with smearing, −0.001 from removing the smearing and +0.005 from the dipolar fields between the atoms (without a sample's shape). Half the change in each element's spin–orbit energy is Ca +0.002, Co +0.252, As +0.003. That splits what two elements cause together equally between them, and would add up to the first part if second order were exact.", "Orbital moments are means over a site's atoms, projected on orthogonalised (Löwdin) atomic orbitals, in second variation, and positive where parallel to the atom's spin.", "The dipolar part is summed over the spin density of the run without spin–orbit coupling. It leaves out each atom's field on itself, taking an atom to be all the points that lie nearest to it.", "In its projected form, r²SCAN sees the spin density only along the direction that is being tested, so a tilt of the spins away from that direction has no exchange field.", "The finest k-mesh has 1,024 points. The directions' energies are summed on it by tetrahedra, which have no smearing but converge more slowly with the k-mesh. The density, the spin and orbital moments and the elements' shares have a Gaussian smearing of 0.1 eV. The PAW data and the cutoff, of 561 eV, are the defaults of the DFT code.", "The remaining notes are on the crystal's structure and ground state.", "In its magnetic order, a distortion strains the crystal by up to 1.2%, which is averaged out in the structure that is given."]}, "run_times": {"this_property": ["r²SCAN single point (16 atoms, 128 k-points, spin-polarised): 37 s on 8 vCPUs (Intel Xeon).", "NumPy and SciPy, dipolar sum over the spin density: 7 s on 8 vCPUs (Intel Xeon).", "r²SCAN single point with force-theorem magnetic anisotropy, continued from the converged state, 2 runs (16 atoms, 128 k-points, spin-polarised): 2.6 min and 9.1 min (1,024-point k-mesh for the non-self-consistent bands) on 8 vCPUs (Intel Xeon).", "Together these used 1.7 vCPU-hours."]}}